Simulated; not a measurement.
{"formula": "Sc2GeTe4", "space_group": "C2/m", "property": "vacancy", "of": {"defect": "Ge vacancy", "charge": 0}, "method": {"name": "r²SCAN+rVV10 supercell, relaxed in a fixed cell", "program": "dft", "known_error": "In 25 pure metals the vacancy's energy was 0.3 eV from the measured one on average and up to 1.1 eV off, and five vacancies other than O's in compounds with a gap were 0.2 to 1.1 eV too low; no alloy or metallic compound was checked, and of magnetic compounds only two oxides, whose O vacancies were 0.3 and 0.9 eV too high."}, "notes": ["It is in a supercell of 63 atoms that repeats every 12.4 Å.", "In the compound the chemical potential of Ge is at most its element's, and wherever it is lower, the vacancy costs less by as much.", "This functional tends to spread holes that may really be localised, with a distortion and a deep level, and no starting structure was made to localise a single one.", "Only the neutral defect was calculated, though in a crystal with a gap a charged one may cost less.", "The values leave out spin–orbit coupling.", "The remaining notes are on the crystal's structure and ground state.", "With spin–orbit coupling a gap in r²SCAN+rVV10 is usually too narrow, so it needn't be nearer the real one than the gap without."], "caution": "Some of these results are doubtful; see the notes after them.", "values": {"formation_energy_with_its_atom_put_in_its_element_eV": 0.1, "the_same_with_no_atom_moved_eV": 0.35, "element_as": "Ge (space group Fd-3m)", "change_of_net_moment_muB": 0.0}, "structure": {"cell": {"a": 15.418, "b": 4.139, "c": 7.21, "beta": 116.27}, "sites": [["Sc", "4i", 0.2596, 0, 0.2782], ["Ge", "2a", 0, 0, 0], ["Te", "4i", 0.1211, 0, 0.4554], ["Te", "4i", 0.3653, 0, 0.0242]], "relaxed_in": "r²SCAN+rVV10", "starting_structure": "a calculated one from the Alexandria database"}, "ground_state": {"method": "r²SCAN+rVV10", "program": "dft", "energy_above_hull_meV_per_atom": 52, "magnetic_order": "none"}, "notes_on_the_results": {"notes": ["Relaxing moves the nearest atoms: 6 Te by 0.01 Å inwards on average.", "The crystal's gap in r²SCAN+rVV10 is 0.46 eV, and the vacancy leaves 2.0 holes in the valence band or near it. Electrons or holes crowd the band of so small a cell, and an estimate of that, 0.33 eV, has been taken off the energy. Even so, the vacancy's energy can lie 0.5 eV from a lone one's.", "A learned potential (PET-OMat) gave DFT its first guess, and found no other low minimum by pushing the atoms around this vacancy. Four further starting structures for DFT had a new bond between two of the vacancy's anions. Those gave no clearly lower form.", "The remaining notes are on the crystal's structure and ground state.", "In r²SCAN+rVV10, a gap as narrow as this crystal's is often half the real one, or less."]}, "run_times": {"this_property": ["The learned potential PET-OMat, relaxations of a supercell with a vacancy (62 atoms, 1 defect position): 25 s on 16 vCPUs (Intel Xeon).", "r²SCAN+rVV10 relaxation in a fixed cell, 2 runs (6 k-points): 33 s (62 atoms, 4 steps) and 44 s (63 atoms, 5 steps) on 16 vCPUs (Intel Xeon).", "r²SCAN+rVV10 relaxation in a fixed cell, 3 runs (62 atoms, 6 k-points): from 6 s (7 steps) to 6 s (8 steps) on one H100 GPU, summing to 18 s.", "r²SCAN+rVV10 relaxation in a fixed cell (62 atoms, 6 k-points, 8 steps): 3.8 min on 4 vCPUs (Intel Xeon 6975P-C).", "r²SCAN+rVV10 single point, 5 runs (62 atoms): from 38 s to 77 s (both of those: 6 k-points, spin-polarised) on 16 vCPUs (Intel Xeon), summing to 5.1 min.", "r²SCAN+rVV10 single point, 8 runs: from 10 s (7 atoms, 54 k-points) to 7.2 min (62 atoms, 6 k-points, spin-polarised) on 4 vCPUs, summing to 24 min.", "r²SCAN+rVV10 single point (62 atoms, 6 k-points, spin-polarised): 5 s on one H100 GPU.", "Together these used 3.7 vCPU-hours and 22 s of an H100.", "Its runs, timed or not, include those on the perfect crystal, but not any shared ones behind its element's energy."]}}